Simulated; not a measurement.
{"material": "amorphous Al₀.₅Hf₀.₅O₁.₅N₀.₁₇ on Si", "family": "amorphous insulators on silicon, germanium and other cubic channels", "design": {"channel": "Si", "host": "Hf", "guest": "Al", "share": 0.5, "nitrogen": 0.1}, "what": "one periodic stack of amorphous Al₀.₅Hf₀.₅O₁.₅N₀.₁₇ and Si(001), with two interfaces", "formula": "Al23Hf23N9O83Si88", "method": "A stack is periodic, with two abrupt interfaces on Si(001), and has no native oxide, interlayer, hydrogen or fixed charge. The insulator has just enough extra anions to take the electrons of the faces' cut bonds. The insulator was melted and quenched between the faces by the learned potential PET-MAD, with every mass set to 25 u, under restraints that keep the channel whole, its back bonds free of anions, the anions apart and the film unpolarised. Then r²SCAN relaxed it for up to about eight steps at one k-point, with the channel's inner planes held, and lined up the two sides by the potentials at their atoms. The insulator's edges are medians over 6 cells of the glass alone, which PET-MAD quenched and r²SCAN relaxed. They are from PBE0 with 1/ε∞ of exact exchange, in one snapshot of PET-MAD's zero-point and 300 K vibrations. The channel's edges are HSE06's at r²SCAN's lattice, with the valence edge raised as spin–orbit coupling raises r²SCAN's. The code is our DFT code, but for the channel's lattice and spin–orbit shift and the glass's ε∞, which are VASP's.", "check_against_measurements": {"summary": "This method failed its check, against internal photoemission from one group on 12 channels and photoemission from seven groups on silicon. Between channels, a change in the insulator's conduction edge over the channel's valence edge was 0.68 eV off (root mean square), where 0.5 was allowed and predicting no change gives 0.70. A change of insulator was 0.69 eV off for electrons, against 0.64, and 0.87 for holes, against 0.92. Without silica, both were about twice as far off as predicting no change. Against internal photoemission, the conduction edges of insulators other than silica lay 0.5 eV too low on silicon, on average, and 0.5 eV too high on germanium. Barriers for holes were 0.7 eV too high on average, and Al₂O₃'s and HfO₂'s on silicon 0.9 to 2.3 eV too high. Nine of the alloy channels weren't compared, SiGe among them. The channel's gap, which the barrier for electrons subtracts, is unchecked, as are the density, the permittivity and the bonds.", "properties": {}}, "caveats": ["The potential feels no long-range field, and it sets where the ions near the interface end up, and so the interface's dipole. Melting eight pairs again in r²SCAN moved their mean barriers by up to 0.7 eV, and the standard errors leave that out.", "A stack has a gap if r²SCAN gives it over 0.3 eV at its one k-point. The others are averaged in, and the mean is unsound if they are the majority.", "By our own rule, a cell is partly crystallised if its cations' strongest Bragg peak is over half a perfect crystal's. Glassy ones have 0.15 to 0.4 of it, and some lie between.", "The hybrid's gaps of these glasses can miss those of real films by about 2 eV either way. Silica's is 9.9 eV against a measured 8.9 (Afanas'ev and Stesmans, 2000)."], "against_photoemission": "This very pair wasn't compared. In the check's Al₂Hf₂O₇ on Si, the insulator's conduction edge over the channel's valence edge is 0.76 eV below one group's measured value, and the barrier for holes is 1.77 eV above one group's measured value. Nitrogen moves the valence edge, and this design may miss by another amount.", "this_stack": {"electron_barrier_ev": 0.985, "hole_barrier_ev": 3.645, "r2scan_gap_at_one_k_point_ev": 1.243}, "mean_of_all_stacks": {"electron_barrier_ev": 1.439, "hole_barrier_ev": 3.192, "percent_with_a_gap": 100.0}, "partly_crystallised": false, "strongest_bragg_peak_of_the_cations": 0.161, "mean_atom_of_the_channel_faces": {"bonds_to_insulator_anions": 2.0, "bonds_to_insulator_cations": 0.0, "bonds_along_the_face": 0.0, "share_with_under_four_bonds": 0.0}, "largest_force_left_ev_angstrom": 0.123, "quench_ps": 13.8, "structure_from_learned_potential": {"lattice_angstrom": [[10.88, 0.0, 0.0], [0.0, 10.88, 0.0], [0.0, 0.0, 31.316]], "sites_fractional": [["Si", 0.9817, 0.9702, 0.4391], ["Si", 0.2727, 0.2793, 0.4323], ["Si", 0.9682, 0.4925, 0.4347], ["Si", 0.2818, 0.7649, 0.4405], ["Si", 0.4612, 0.0001, 0.4385], ["Si", 0.7729, 0.277, 0.432], ["Si", 0.4845, 0.4792, 0.4296], ["Si", 0.7698, 0.7629, 0.4341], ["Si", 0.1211, 0.3852, 0.394], ["Si", 0.3681, 0.1306, 0.3885], ["Si", 0.128, 0.8671, 0.3959], ["Si", 0.3771, 0.6284, 0.3914], ["Si", 0.6277, 0.3733, 0.3877], ["Si", 0.8827, 0.1235, 0.3948], ["Si", 0.6197, 0.8849, 0.3984], ["Si", 0.8693, 0.6265, 0.3872], ["Si", 0.0037, 0.2507, 0.3495], ["Si", 0.2447, 0.9963, 0.3486], ["Si", 0.0039, 0.7508, 0.348], ["Si", 0.2481, 0.5041, 0.3485], ["Si", 0.5009, 0.2477, 0.3462], ["Si", 0.7495, 0.0022, 0.3509], ["Si", 0.5043, 0.7558, 0.3497], ["Si", 0.7476, 0.5006, 0.3452], ["Si", 0.125, 0.125, 0.304], ["Si", 0.375, 0.375, 0.304], ["Si", 0.125, 0.625, 0.304], ["Si", 0.375, 0.875, 0.304], ["Si", 0.625, 0.125, 0.304], ["Si", 0.875, 0.375, 0.304], ["Si", 0.625, 0.625, 0.304], ["Si", 0.875, 0.875, 0.304], ["Si", 0.0, 0.0, 0.2606], ["Si", 0.25, 0.25, 0.2606], ["Si", 0.0, 0.5, 0.2606], ["Si", 0.25, 0.75, 0.2606], ["Si", 0.5, 0.0, 0.2606], ["Si", 0.75, 0.25, 0.2606], ["Si", 0.5, 0.5, 0.2606], ["Si", 0.75, 0.75, 0.2606], ["Si", 0.125, 0.375, 0.2171], ["Si", 0.375, 0.125, 0.2171], ["Si", 0.125, 0.875, 0.2171], ["Si", 0.375, 0.625, 0.2171], ["Si", 0.625, 0.375, 0.2171], ["Si", 0.875, 0.125, 0.2171], ["Si", 0.625, 0.875, 0.2171], ["Si", 0.875, 0.625, 0.2171], ["Si", 0.0, 0.25, 0.1737], ["Si", 0.25, 0.0, 0.1737], ["Si", 0.0, 0.75, 0.1737], ["Si", 0.25, 0.5, 0.1737], ["Si", 0.5, 0.25, 0.1737], ["Si", 0.75, 0.0, 0.1737], ["Si", 0.5, 0.75, 0.1737], ["Si", 0.75, 0.5, 0.1737], ["Si", 0.125, 0.125, 0.1303], ["Si", 0.375, 0.375, 0.1303], ["Si", 0.125, 0.625, 0.1303], ["Si", 0.375, 0.875, 0.1303], ["Si", 0.625, 0.125, 0.1303], ["Si", 0.875, 0.375, 0.1303], ["Si", 0.625, 0.625, 0.1303], ["Si", 0.875, 0.875, 0.1303], ["Si", 0.0006, 0.999, 0.0857], ["Si", 0.2519, 0.2482, 0.0865], ["Si", 0.9981, 0.5017, 0.087], ["Si", 0.2518, 0.7462, 0.0881], ["Si", 0.5023, 0.9988, 0.0876], ["Si", 0.7505, 0.2497, 0.0838], ["Si", 0.504, 0.4946, 0.0844], ["Si", 0.7522, 0.7489, 0.0857], ["Si", 0.122, 0.3723, 0.0455], ["Si", 0.3769, 0.1203, 0.0439], ["Si", 0.1294, 0.8711, 0.045], ["Si", 0.3719, 0.6186, 0.0438], ["Si", 0.6239, 0.3711, 0.0362], ["Si", 0.879, 0.1214, 0.0401], ["Si", 0.629, 0.8769, 0.0434], ["Si", 0.879, 0.6282, 0.0408], ["Si", 0.9883, 0.2679, 0.9986], ["Si", 0.2707, 0.9761, 0.0012], ["Si", 0.029, 0.7342, 0.998], ["Si", 0.2225, 0.5131, 0.0017], ["Si", 0.5153, 0.2108, 0.9955], ["Si", 0.7357, 0.0147, 0.9964], ["Si", 0.4774, 0.7697, 0.0054], ["Si", 0.7847, 0.4775, 0.9977], ["N", 0.8874, 0.3733, 0.9791], ["O", 0.2954, 0.6163, 0.7472], ["Al", 0.9416, 0.7844, 0.7968], ["O", 0.1946, 0.7738, 0.8931], ["Hf", 0.6306, 0.7259, 0.8289], ["Al", 0.1669, 0.1826, 0.5983], ["O", 0.4376, 0.2349, 0.5438], ["O", 0.0052, 0.8011, 0.9511], ["O", 0.4603, 0.0773, 0.4854], ["O", 0.9649, 0.7, 0.6289], ["Al", 0.3223, 0.1475, 0.5148], ["Al", 0.1794, 0.7284, 0.7474], ["Al", 0.9649, 0.38, 0.6273], ["O", 0.135, 0.4172, 0.7689], ["O", 0.7675, 0.5381, 0.9483], ["Hf", 0.1019, 0.2782, 0.8184], ["O", 0.6712, 0.5397, 0.8014], ["Hf", 0.9198, 0.397, 0.9128], ["Hf", 0.1151, 0.581, 0.6201], ["Al", 0.3085, 0.9673, 0.5929], ["N", 0.7918, 0.3743, 0.6394], ["Hf", 0.5838, 0.1507, 0.755], ["O", 0.6295, 0.1163, 0.9854], ["Al", 0.7283, 0.51, 0.6711], ["Al", 0.6726, 0.3396, 0.5984], ["Al", 0.7977, 0.2355, 0.6747], ["O", 0.036, 0.9999, 0.8982], ["Hf", 0.9459, 0.6903, 0.6946], ["N", 0.8385, 0.5413, 0.7184], ["O", 0.9763, 0.7803, 0.537], ["O", 0.8199, 0.8138, 0.7033], ["O", 0.4729, 0.711, 0.6628], ["O", 0.5967, 0.7193, 0.7488], ["Al", 0.2731, 0.0331, 0.7659], ["O", 0.2327, 0.2154, 0.4763], ["O", 0.5224, 0.6571, 0.5588], ["O", 0.4541, 0.3234, 0.8768], ["O", 0.4055, 0.1057, 0.6171], ["Al", 0.8292, 0.6883, 0.5973], ["O", 0.4186, 0.4696, 0.7984], ["O", 0.418, 0.0546, 0.79], ["O", 0.2597, 0.4369, 0.9594], ["O", 0.5948, 0.9492, 0.635], ["Hf", 0.6554, 0.6561, 0.9213], ["O", 0.7647, 0.0865, 0.7583], ["O", 0.5287, 0.3336, 0.6291], ["Hf", 0.8105, 0.2286, 0.8357], ["Hf", 0.9865, 0.4108, 0.729], ["Al", 0.9777, 0.0763, 0.6395], ["O", 0.2144, 0.8826, 0.756], ["O", 0.0158, 0.2277, 0.6173], ["O", 0.0197, 0.474, 0.5863], ["O", 0.5372, 0.7136, 0.9621], ["O", 0.7378, 0.8183, 0.5886], ["Hf", 0.4667, 0.6292, 0.7165], ["Al", 0.082, 0.669, 0.8683], ["O", 0.2015, 0.6506, 0.8244], ["Hf", 0.3013, 0.4115, 0.8989], ["O", 0.3715, 0.884, 0.4495], ["Hf", 0.6437, 0.567, 0.5235], ["O", 0.0192, 0.538, 0.8927], ["O", 0.9874, 0.2676, 0.8695], ["N", 0.2218, 0.0765, 0.5546], ["Al", 0.5435, 0.3343, 0.686], ["O", 0.7887, 0.7342, 0.7869], ["O", 0.2024, 0.8406, 0.5726], ["O", 0.714, 0.6297, 0.6336], ["O", 0.6334, 0.2605, 0.8073], ["O", 0.2593, 0.3073, 0.6085], ["Hf", 0.8579, 0.9231, 0.8947], ["N", 0.7254, 0.7812, 0.8812], ["O", 0.6747, 0.2561, 0.7087], ["O", 0.2443, 0.2065, 0.8919], ["O", 0.6795, 0.1863, 0.5827], ["O", 0.1416, 0.1214, 0.7829], ["O", 0.7015, 0.2262, 0.4736], ["O", 0.8683, 0.3844, 0.4484], ["O", 0.5777, 0.9873, 0.7222], ["O", 0.0242, 0.6935, 0.7595], ["Al", 0.9061, 0.6651, 0.5087], ["O", 0.2671, 0.7102, 0.4889], ["O", 0.4412, 0.7966, 0.8404], ["Hf", 0.5577, 0.422, 0.8334], ["O", 0.5475, 0.5354, 0.4721], ["O", 0.937, 0.2471, 0.704], ["O", 0.4675, 0.0429, 0.8773], ["N", 0.2074, 0.0092, 0.954], ["O", 0.624, 0.9116, 0.8073], ["O", 0.8154, 0.0945, 0.6498], ["O", 0.1334, 0.7496, 0.6905], ["Al", 0.4093, 0.1719, 0.8996], ["O", 0.2111, 0.412, 0.8423], ["Hf", 0.0602, 0.939, 0.5454], ["O", 0.3329, 0.9052, 0.6491], ["Hf", 0.4556, 0.0306, 0.6721], ["O", 0.0433, 0.2363, 0.95], ["O", 0.383, 0.377, 0.4447], ["O", 0.3761, 0.8706, 0.9907], ["Hf", 0.6064, 0.1661, 0.5214], ["N", 0.9358, 0.2686, 0.7871], ["O", 0.0136, 0.0185, 0.6957], ["Al", 0.4069, 0.2606, 0.5989], ["O", 0.126, 0.6219, 0.9874], ["O", 0.8162, 0.598, 0.5509], ["O", 0.1427, 0.0394, 0.631], ["O", 0.7574, 0.6879, 0.4806], ["O", 0.2716, 0.6004, 0.5892], ["O", 0.4317, 0.8631, 0.5744], ["O", 0.4608, 0.2089, 0.7083], ["Hf", 0.3304, 0.7204, 0.5487], ["Al", 0.1267, 0.8866, 0.9263], ["Al", 0.4825, 0.9596, 0.8319], ["Hf", 0.564, 0.7739, 0.6124], ["Hf", 0.7272, 0.898, 0.7506], ["O", 0.4422, 0.2258, 0.9512], ["O", 0.9736, 0.7781, 0.8508], ["O", 0.7691, 0.3651, 0.8759], ["Hf", 0.1799, 0.9331, 0.6837], ["O", 0.9189, 0.9322, 0.7768], ["O", 0.2944, 0.0539, 0.7106], ["O", 0.033, 0.001, 0.4864], ["O", 0.6444, 0.4029, 0.5488], ["O", 0.8755, 0.8643, 0.4466], ["Al", 0.3179, 0.7112, 0.8623], ["O", 0.9335, 0.9992, 0.5888], ["O", 0.3498, 0.5781, 0.8897], ["O", 0.9976, 0.5723, 0.477], ["O", 0.7913, 0.962, 0.9518], ["N", 0.58, 0.4904, 0.7024], ["O", 0.8052, 0.0634, 0.8607], ["O", 0.6768, 0.0073, 0.5341], ["Al", 0.7214, 0.6031, 0.7543], ["Hf", 0.7398, 0.0062, 0.5937], ["Al", 0.2581, 0.5097, 0.7954], ["O", 0.5782, 0.5805, 0.8715], ["Hf", 0.9568, 0.101, 0.7517], ["Al", 0.129, 0.1255, 0.922], ["N", 0.0496, 0.4798, 0.6725]]}, "structure_after_r2scan": {"lattice_angstrom": [[10.88, 0.0, 0.0], [0.0, 10.88, 0.0], [0.0, 0.0, 31.316]], "sites_fractional": [["Si", 0.9804, 0.9703, 0.4378], ["Si", 0.2719, 0.2789, 0.4317], ["Si", 0.9648, 0.4919, 0.4346], ["Si", 0.2793, 0.7644, 0.4397], ["Si", 0.4595, 0.998, 0.4368], ["Si", 0.7717, 0.2748, 0.4317], ["Si", 0.4833, 0.4787, 0.4293], ["Si", 0.7686, 0.7644, 0.4333], ["Si", 0.1195, 0.3857, 0.3946], ["Si", 0.367, 0.1309, 0.3879], ["Si", 0.1266, 0.8665, 0.3958], ["Si", 0.376, 0.628, 0.3915], ["Si", 0.6268, 0.3727, 0.3882], ["Si", 0.882, 0.1236, 0.3944], ["Si", 0.6184, 0.885, 0.398], ["Si", 0.8676, 0.6263, 0.3871], ["Si", 0.0033, 0.2513, 0.3493], ["Si", 0.2444, 0.9954, 0.3481], ["Si", 0.0027, 0.7499, 0.3477], ["Si", 0.2475, 0.503, 0.3484], ["Si", 0.5007, 0.2478, 0.3459], ["Si", 0.7496, 0.0017, 0.3503], ["Si", 0.5031, 0.755, 0.3494], ["Si", 0.7468, 0.4995, 0.3451], ["Si", 0.125, 0.125, 0.304], ["Si", 0.375, 0.375, 0.304], ["Si", 0.125, 0.625, 0.304], ["Si", 0.375, 0.875, 0.304], ["Si", 0.625, 0.125, 0.304], ["Si", 0.875, 0.375, 0.304], ["Si", 0.625, 0.625, 0.304], ["Si", 0.875, 0.875, 0.304], ["Si", 0.0, 0.0, 0.2606], ["Si", 0.25, 0.25, 0.2606], ["Si", 0.0, 0.5, 0.2606], ["Si", 0.25, 0.75, 0.2606], ["Si", 0.5, 0.0, 0.2606], ["Si", 0.75, 0.25, 0.2606], ["Si", 0.5, 0.5, 0.2606], ["Si", 0.75, 0.75, 0.2606], ["Si", 0.125, 0.375, 0.2171], ["Si", 0.375, 0.125, 0.2171], ["Si", 0.125, 0.875, 0.2171], ["Si", 0.375, 0.625, 0.2171], ["Si", 0.625, 0.375, 0.2171], ["Si", 0.875, 0.125, 0.2171], ["Si", 0.625, 0.875, 0.2171], ["Si", 0.875, 0.625, 0.2171], ["Si", 0.0, 0.25, 0.1737], ["Si", 0.25, 0.0, 0.1737], ["Si", 0.0, 0.75, 0.1737], ["Si", 0.25, 0.5, 0.1737], ["Si", 0.5, 0.25, 0.1737], ["Si", 0.75, 0.0, 0.1737], ["Si", 0.5, 0.75, 0.1737], ["Si", 0.75, 0.5, 0.1737], ["Si", 0.125, 0.125, 0.1303], ["Si", 0.375, 0.375, 0.1303], ["Si", 0.125, 0.625, 0.1303], ["Si", 0.375, 0.875, 0.1303], ["Si", 0.625, 0.125, 0.1303], ["Si", 0.875, 0.375, 0.1303], ["Si", 0.625, 0.625, 0.1303], ["Si", 0.875, 0.875, 0.1303], ["Si", 0.0007, 0.9988, 0.0859], ["Si", 0.252, 0.2486, 0.0867], ["Si", 0.9983, 0.5017, 0.0869], ["Si", 0.2511, 0.7465, 0.088], ["Si", 0.5017, 0.9995, 0.0876], ["Si", 0.7504, 0.2503, 0.0837], ["Si", 0.5034, 0.4952, 0.0847], ["Si", 0.7519, 0.7495, 0.086], ["Si", 0.1231, 0.3727, 0.0451], ["Si", 0.3759, 0.121, 0.0438], ["Si", 0.1296, 0.8723, 0.0447], ["Si", 0.3719, 0.6195, 0.0439], ["Si", 0.623, 0.3728, 0.0358], ["Si", 0.8795, 0.122, 0.0401], ["Si", 0.629, 0.8776, 0.0436], ["Si", 0.8781, 0.6296, 0.0406], ["Si", 0.989, 0.2684, 0.9988], ["Si", 0.2733, 0.975, 0.0013], ["Si", 0.0286, 0.7349, 0.9983], ["Si", 0.2219, 0.5164, 0.0021], ["Si", 0.5152, 0.2121, 0.9964], ["Si", 0.7337, 0.0172, 0.9975], ["Si", 0.4779, 0.7704, 0.0061], ["Si", 0.7851, 0.478, 0.9981], ["N", 0.8874, 0.3734, 0.9798], ["O", 0.2903, 0.6139, 0.7469], ["Al", 0.9393, 0.7866, 0.7974], ["O", 0.1933, 0.7735, 0.8936], ["Hf", 0.6293, 0.7276, 0.8305], ["Al", 0.1651, 0.183, 0.5982], ["O", 0.4379, 0.2288, 0.5439], ["O", 0.003, 0.8022, 0.9511], ["O", 0.4596, 0.0744, 0.4841], ["O", 0.9584, 0.7007, 0.6291], ["Al", 0.3215, 0.145, 0.5141], ["Al", 0.1745, 0.7257, 0.7478], ["Al", 0.9624, 0.3805, 0.6284], ["O", 0.1293, 0.4192, 0.7698], ["O", 0.7718, 0.5367, 0.9473], ["Hf", 0.0977, 0.2794, 0.8184], ["O", 0.6709, 0.541, 0.8029], ["Hf", 0.9149, 0.4001, 0.9138], ["Hf", 0.1102, 0.5846, 0.6204], ["Al", 0.2995, 0.9663, 0.5943], ["N", 0.7895, 0.3745, 0.6395], ["Hf", 0.5812, 0.1508, 0.7549], ["O", 0.6286, 0.1182, 0.9847], ["Al", 0.7208, 0.5085, 0.6715], ["Al", 0.6714, 0.3386, 0.5977], ["Al", 0.7947, 0.2355, 0.6748], ["O", 0.0364, 0.0015, 0.8982], ["Hf", 0.9406, 0.689, 0.695], ["N", 0.8305, 0.5414, 0.7189], ["O", 0.9748, 0.7815, 0.5358], ["O", 0.8134, 0.8107, 0.7035], ["O", 0.472, 0.7152, 0.6653], ["O", 0.5941, 0.7158, 0.7488], ["Al", 0.2681, 0.0314, 0.7668], ["O", 0.2331, 0.2147, 0.4759], ["O", 0.5176, 0.6607, 0.559], ["O", 0.4535, 0.3238, 0.877], ["O", 0.3987, 0.1043, 0.6183], ["Al", 0.8225, 0.6868, 0.5979], ["O", 0.4179, 0.471, 0.7985], ["O", 0.4138, 0.0533, 0.79], ["O", 0.2609, 0.4414, 0.9595], ["O", 0.5895, 0.952, 0.635], ["Hf", 0.6585, 0.6576, 0.9225], ["O", 0.762, 0.0868, 0.756], ["O", 0.5283, 0.3261, 0.6284], ["Hf", 0.8076, 0.2317, 0.8366], ["Hf", 0.9803, 0.4124, 0.7301], ["Al", 0.9751, 0.0763, 0.6388], ["O", 0.2092, 0.8809, 0.7556], ["O", 0.0149, 0.2284, 0.6179], ["O", 0.0175, 0.4743, 0.5873], ["O", 0.5399, 0.7117, 0.9631], ["O", 0.7334, 0.8182, 0.5903], ["Hf", 0.4636, 0.6255, 0.7175], ["Al", 0.0797, 0.6704, 0.8692], ["O", 0.1987, 0.6514, 0.8244], ["Hf", 0.2995, 0.4096, 0.8995], ["O", 0.3688, 0.8838, 0.4487], ["Hf", 0.639, 0.5709, 0.5233], ["O", 0.0159, 0.5381, 0.8923], ["O", 0.9827, 0.2725, 0.8689], ["N", 0.2193, 0.0763, 0.5545], ["Al", 0.5375, 0.3302, 0.6854], ["O", 0.7863, 0.7371, 0.788], ["O", 0.1967, 0.84, 0.5725], ["O", 0.7081, 0.6281, 0.6342], ["O", 0.6316, 0.2624, 0.8066], ["O", 0.2588, 0.3069, 0.6081], ["Hf", 0.8576, 0.926, 0.896], ["N", 0.7256, 0.7843, 0.8816], ["O", 0.6699, 0.2544, 0.7078], ["O", 0.2444, 0.2063, 0.8923], ["O", 0.6824, 0.1866, 0.5808], ["O", 0.1371, 0.1209, 0.7836], ["O", 0.7027, 0.2213, 0.4739], ["O", 0.8656, 0.3833, 0.4484], ["O", 0.5732, 0.9864, 0.7226], ["O", 0.0184, 0.6925, 0.7597], ["Al", 0.9023, 0.6658, 0.5084], ["O", 0.266, 0.7116, 0.489], ["O", 0.4382, 0.7977, 0.8407], ["Hf", 0.5565, 0.4235, 0.8348], ["O", 0.5438, 0.5358, 0.4725], ["O", 0.9336, 0.2501, 0.704], ["O", 0.4686, 0.0455, 0.877], ["N", 0.2085, 0.0097, 0.9543], ["O", 0.6203, 0.9122, 0.807], ["O", 0.8129, 0.0954, 0.6497], ["O", 0.1278, 0.7485, 0.6907], ["Al", 0.4099, 0.1725, 0.9006], ["O", 0.2102, 0.4099, 0.8423], ["Hf", 0.0562, 0.9399, 0.5441], ["O", 0.3261, 0.9039, 0.6503], ["Hf", 0.4494, 0.0291, 0.673], ["O", 0.0425, 0.2383, 0.9497], ["O", 0.3821, 0.3763, 0.4445], ["O", 0.3781, 0.8707, 0.9895], ["Hf", 0.605, 0.1595, 0.5204], ["N", 0.9311, 0.2689, 0.7866], ["O", 0.0089, 0.021, 0.6948], ["Al", 0.4053, 0.2569, 0.5983], ["O", 0.1261, 0.6245, 0.9864], ["O", 0.8123, 0.6012, 0.5509], ["O", 0.1411, 0.0379, 0.6307], ["O", 0.7544, 0.6893, 0.48], ["O", 0.2677, 0.6016, 0.59], ["O", 0.4245, 0.8635, 0.5762], ["O", 0.4563, 0.2065, 0.7086], ["Hf", 0.3266, 0.7208, 0.549], ["Al", 0.1261, 0.8875, 0.927], ["Al", 0.4797, 0.9598, 0.832], ["Hf", 0.559, 0.7755, 0.6132], ["Hf", 0.7238, 0.8985, 0.7508], ["O", 0.4412, 0.2283, 0.9518], ["O", 0.9731, 0.7805, 0.8511], ["O", 0.7628, 0.3674, 0.8764], ["Hf", 0.1748, 0.9329, 0.685], ["O", 0.916, 0.9327, 0.7761], ["O", 0.2882, 0.0538, 0.7116], ["O", 0.0307, 0.003, 0.4856], ["O", 0.6401, 0.4098, 0.5499], ["O", 0.8746, 0.8647, 0.4466], ["Al", 0.3158, 0.7112, 0.8626], ["O", 0.9305, 0.9995, 0.5883], ["O", 0.3489, 0.5744, 0.8874], ["O", 0.9932, 0.5711, 0.4773], ["O", 0.79, 0.9652, 0.9523], ["N", 0.5714, 0.4864, 0.701], ["O", 0.806, 0.0653, 0.8604], ["O", 0.6717, 0.0005, 0.5349], ["Al", 0.7202, 0.6068, 0.7563], ["Hf", 0.7366, 0.0059, 0.594], ["Al", 0.2561, 0.5097, 0.7964], ["O", 0.5795, 0.5829, 0.873], ["Hf", 0.9529, 0.1019, 0.7516], ["Al", 0.1295, 0.1259, 0.9227], ["N", 0.0437, 0.4829, 0.6735]]}, "definitions": "The barrier for holes is the channel's valence edge less the insulator's, and that for electrons is the insulator's conduction edge less the channel's. By our own rule, the glass's valence edge passes over one filled level for every 20 anions, which in oxides usually puts it 0.2 to 0.7 eV under the highest, and with nitrogen can put it further. Its conduction edge passes over up to as many empty levels that are spread over fewer than ten atoms.", "run_times": ["r²SCAN and HSE06 on the channel's crystal in our DFT code (8 atoms): 26 s on 16 vCPUs (Intel Xeon).", "melt, quench and vibrations of the glass with PET-MAD, 6 runs (112 atoms): 1,191 to 1,265 s each on 4 vCPUs (Intel Xeon).", "r²SCAN relaxation of the glass in our DFT code, 6 runs (112 atoms): 150 to 450 s each on 16 vCPUs (AMD EPYC).", "levels of the glass in our DFT code, once with HSE06 and twice with dielectric-dependent PBE0, 6 runs (112 atoms): 351 to 1,227 s each on 16 vCPUs (AMD EPYC, Intel Xeon).", "melt and quench of the insulator on the channel with PET-MAD, 10 runs (226 atoms): 551 to 1,450 s each on 16 vCPUs (AMD EPYC, Intel Xeon).", "r²SCAN relaxation of the stack in our DFT code, 10 runs (226 atoms): 124 to 373 s each on 16 vCPUs (AMD EPYC, Intel Xeon)."]}